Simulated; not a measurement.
{"formula": "SrY2O4", "space_group": "Fd-3m", "property": "point defect", "of": {"defect": "Cl on O's site"}, "method": {"name": "r²SCAN supercell at one k-point, searched from several starting structures in PBEsol, corrected for its size, and set against HSE06's band edges", "program": "VASP 6.6.1, with our DFT code for the band edges and the permittivity, and pydefect 0.10.1 for the correction"}, "notes": ["Charges from +1 to −1 were calculated, in a supercell of 56 atoms whose images lie 9.8 Å apart. There, at one mean-value k-point, away from Γ, VASP relaxed ten defect structures with PBEsol, and then, with r²SCAN, the best at each charge that the defect held. A relaxation stops, often at its first step in the second functional, once it is predicted to gain under 4 meV more in the first or 8 meV in the second, and that gain is counted. One that runs out of steps may have up to 50 meV left. The size correction (after Kumagai and Oba) uses a static permittivity of 13.0.", "The remaining notes are on the crystal's structure and ground state.", "The gap in r²SCAN is typically 20 to 30% too narrow, by our tests."], "caution": "Some of these results are doubtful; see the notes after them.", "values": {"host_band_gap_eV": 5.28, "stable_charges": [1, 0], "further_charges_may_be_stable": true, "transition_levels": [{"charges": "+1/0", "above_valence_band_eV": null, "below_conduction_band_eV": null}], "formation_energy_with_fermi_level_at_valence_band_top_eV": {"+1": -2.96, "0": null}, "formation_energy_with_fermi_level_in_mid_gap_eV": -0.33, "growth_for_these_energies": {"favours_the_defect": "most", "chemical_potentials_from_elements_at_0_K_eV": {"Cl": -4.38, "O": -5.95}, "in_equilibrium_with": ["the phases into which the crystal would decompose, in its place", "elemental Sr", "solid SrO from the Materials Project", "solid Sr₄OCl₆ from the Materials Project"]}, "unpaired_electrons": {"+1": 0, "0": 1}}, "structure": {"origin_choice": 2, "cell": {"a": 9.78}, "sites": [["Sr", "8a", 0.125, 0.125, 0.125], ["Y", "16d", 0.5, 0.5, 0.5], ["O", "32e", 0.2669, 0.2669, 0.2669]], "relaxed_in": "r²SCAN", "starting_structure": "a calculated one from the Open Quantum Materials Database"}, "ground_state": {"method": "r²SCAN", "program": "our DFT code", "energy_above_hull_meV_per_atom": 26, "magnetic_order": "none"}, "notes_on_the_results": {"notes": ["Aligned by the mean electrostatic potential, HSE06's valence-band top lies 0.72 eV below r²SCAN's, and its conduction-band bottom 0.19 eV above r²SCAN's, whose gap is 4.36 eV with the supercell's settings. Unless it is said below, a deep level stays put while those edges move, so its depth changes by that edge's shift.", "It isn't known whether the defect can turn negative.", "At a charge of +1, it has 3 Y at 2.78 Å, 1 Sr at 2.80 Å and 3 O at 3.37 Å, where O had 3 Y at 2.29 Å, 1 Sr at 2.40 Å and 3 O at 2.99 Å, and lies 0.5 Å off the site, and one Sr atom has moved 0.9 Å away from the defect's site. At a charge of 0 the defect has the localised electron. It is shared by two Y, which close from 3.36 to 3.21 Å and hold 29% and 26% of its orbital.", "These energies put the crystal 16 meV per atom above its competing phases of other formulas, which is within the functional's error, so it is taken as level with them, which narrows the chemical potentials' range or fixes them.", "At a charge of −1 the extra electrons spread widely from each of the search's usual starting structures that settled in PBEsol, whose conduction band lies too low. So four distorted starting structures were relaxed again at a k-point where that band lies 0.78 eV higher. None gave a settled structure with those electrons localised in the gap. A DX centre isn't ruled out.", "These further numbers aren't settled. The distortion that traps the electron costs 1.08 eV, so that its light would peak at 4.07 eV.", "At a charge of 0 the electron is loosely trapped. In our tests such ones came out up to 1.1 eV deeper than in HSE06, so that charge's energy and levels aren't settled.", "These numbers aren't settled, and are only for information. With the Fermi level at the valence-band top, the formation energy came out at 2.19 eV at a charge of 0. A localised carrier's energy is from an orbital of the distorted cell without it, and moves with its band edge from r²SCAN to HSE06. Counted from the valence-band top, the runs put the level (+1/0) at 5.15 eV.", "Cl₂ and O₂ are taken as no richer than at 1000 K and 1 bar, and all else is at 0 K. With the Fermi level less than 2.96 eV above the valence-band top its energy is below zero, so it would form until it had pushed the Fermi level back. The supercell's shape and volume were held, and the strain around this Cl reaches its images, so the formation energies may be too high or too low.", "Only the nearest neighbours are listed, so longer bonds may be left out. HSE06 often makes so wide a gap too narrow, by a few tenths of an eV or, in the widest, by over 2 eV, so levels may lie further from one edge or both than is given, and one just inside the true gap may be missed. The edges' error also passes into the formation energies of charged states, and of those with a shallow or localised carrier.", "The remaining notes are on the crystal's structure and ground state.", "The crystal lies 26 meV per atom above another structure of this formula, a measured one (COD 2002282) in space group Pnma."], "on_the_method": {"known_error": "Twenty donors' levels were 0.15 eV from measured ones on average, but the seven deeper than 0.1 eV were 0.4 off and the worst 1.4; formation energies were 0.5 eV off for Schottky and Frenkel pairs, nearly all in halides, and a like calculation of neutral oxygen vacancies was 0.8 eV off."}}, "run_times": {"this_property": ["Our DFT code, r²SCAN single point (14 atoms, 4×4×4 k-mesh): 7 s on 4 vCPUs (AMD EPYC).", "Our DFT code, HSE06 single point with band energies (14 atoms, 3×3×3 k-mesh, bands at 1 k-point): 18 s on 16 vCPUs (AMD EPYC).", "Our DFT code, r²SCAN single point with band energies (14 atoms, 5×5×5 k-mesh, bands at 4 k-points): 9 s on 4 vCPUs (AMD EPYC).", "Our DFT code, r²SCAN DFPT Γ-point phonons, permittivity and Born charges with their ground state (14 atoms, 4×4×4 k-mesh, further k-points of its own for the field's response): 29 s on 16 vCPUs (AMD EPYC).", "pydefect, finite-size charge corrections, 12 runs: 2 s each on 4 vCPUs, summing to 24 s.", "Its runs, timed or not, include those on the perfect crystal, and any on an element, but not those behind its hull of competing phases."]}}